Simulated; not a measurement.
{"formula": "Cu2InSn2", "space_group": "C2/c", "property": "Bader charges", "method": {"name": "r²SCAN, with Bader's analysis of the density", "program": "our DFT code", "known_error": "In our tests on over 100 crystals, our DFT code's and VASP's mean charges of an element differed by 0.01 e in the median, and by about 0.3 e at most, in perchlorates, where our DFT code's match a calculation with all the electrons."}, "notes": ["A Bader charge is not an oxidation state: in a salt it's usually smaller, and in an alloy it also counts how the atoms share the space.", "Our own script averages the atoms' charges, and gives any maximum of the density on a bond between two like atoms of a non-metal or metalloid to those atoms.", "Electrons between the atoms, as in an electride, count as an atom's unless the density has a maximum there.", "The values leave out spin–orbit coupling.", "The remaining notes are on the crystal's structure and ground state.", "r²SCAN puts grey tin, the reference for Sn, about 0.1 eV per atom too far below white tin, the metal (against the real difference in Mehl et al., arXiv:2010.07168). So a metal's formation energy can be about 0.1 eV too high for each Sn atom, as our fit to measured intermetallics also finds, with a wide scatter. That changes its energy above the hull only where elemental Sn is a competing phase."], "values": {"mean_charges_e": {"Cu": -0.39, "In": 0.36, "Sn": 0.21}, "mean_basin_volumes_Å3": {"Cu": 15.7, "In": 22.9, "Sn": 25.2}}, "structure": {"cell": {"a": 11.489, "b": 6.748, "c": 6.631, "beta": 125.44}, "sites": [["Cu", "8f", 0.078, 0.2444, 0.48], ["In", "4e", 0, 0.6024, 0.25], ["Sn", "8f", 0.178, 0.0818, 0.2368]], "relaxed_in": "r²SCAN", "starting_structure": "a calculated one from the Alexandria database"}, "ground_state": {"method": "r²SCAN", "program": "our DFT code", "energy_above_hull_meV_per_atom": 100, "magnetic_order": "none"}, "run_times": {"this_property": ["Our DFT code, r²SCAN single point with Bader charges (10 atoms, 432 k-points): 19 s on 16 vCPUs (AMD EPYC)."]}}